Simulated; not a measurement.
{"material": "amorphous SiO₂/largely crystalline HfO₂ with an oxide layer of 50% Al and 50% Bi", "family": "dipole layers between amorphous silica and largely crystalline hafnia", "design": {"dopant": "Bi", "codopant": "Al", "share": 50}, "added_cations_1e14_per_cm2": {"Al": 3.63, "Bi": 3.63}, "method": "Learned potentials made this structure. NEP89 quenched the two films, and PET-MAD relaxed them, and then, with every mass set to 25 u, melted the middle of the stack at 5000 K, held it at 3200 K for 4.5 ps, cooled it to 1400 K in 9 ps and then to 100 K, and relaxed it. r²SCAN at 500 eV (PAW, Γ point, dipole correction) then relaxed it for up to 12 steps, towards 0.12 eV/Å. Atoms tagged 0 stayed where the potentials put them, and those tagged 2 moved as one body. The undoped stacks' and crystalline oxides' values were calculated beforehand in the DFT code, with the same PAW files. A threshold shift is the vacuum step of a blank, which is the same stack with a layer of HfO₂, less this stack's.", "check_against_measurements": "This method missed its check: for six elements, differences between mean shifts were 0.32 V off, where 0.25 was allowed and predicting no change gives 0.44. That supports a large change's direction, and not its size. The other quantities are unchecked. Measured with Al alone, in other stacks: +40 mV for each 10¹⁴/cm² (Suarez-Segovia et al., IEEE Electron Device Letters), and +0.12 V for 0.56 nm of its oxide (Zheng et al., IEEE Transactions on Electron Devices, 2022). No measured shift was compared for Bi.", "limits": "There is no silicon channel, gate metal or fixed charge, and the layer was put at the interface by hand. The potentials have no explicit long-range electrostatics. PET-MAD's energies favour large dipoles more than r²SCAN's do, so it probably exaggerates differences between layers. The slab's free faces can set its gap. The melt's height is fixed by an assumed volume for each oxide, which the added thickness mostly repeats.", "note": "This is one small glass. Its step scatters from glass to glass by 0.6 to 1.2 V, depending on the layer, so only the mean of many is a prediction. A state's shares are as the DFT code divides it among the atoms, and another division would give other shares.", "zero_of_the_shifts": "The blank only adds HfO₂ to HfO₂, which should shift nothing, yet its vacuum step lies 0.26 ± 0.05 V from that of the stack with no layer, for an unknown cause. So the zero of these shifts is unsure by about that much, and those from the blank were mostly more negative than the measured ones.", "threshold_shift_of_all_cells_V": {"mean": -0.333, "standard_error": 0.073, "cells": 126, "mean_from_the_stack_with_no_layer": -0.07}, "r2SCAN": {"vacuum_step_hafnia_less_silica_eV": -0.452, "slab_gap_eV": 4.041, "highest_filled_state_shares": {"O": 0.94, "Si": 0.0, "Hf": 0.05, "Al": 0.01, "Bi": 0.0}, "lowest_empty_state_shares": {"O": 0.45, "Si": 0.02, "Hf": 0.07, "Al": 0.0, "Bi": 0.46}, "threshold_shift_V": -1.092, "largest_force_left_eV_per_angstrom": 0.115, "dopants": {"Al": {"effective_coordination_number": 4.02, "oxygen_bond_angstrom": 1.796, "share_of_its_oxygens_on_Si": 0.31, "share_of_its_oxygens_on_Hf": 0.69}, "Bi": {"effective_coordination_number": 3.95, "oxygen_bond_angstrom": 2.21, "share_of_its_oxygens_on_Si": 0.31, "share_of_its_oxygens_on_Hf": 0.77}}, "Si_O_Si_bridges": 43, "oxygens_on_one_Si": 10, "O_O_bonds": 0}, "structure_from_the_learned_potentials": {"cell_angstrom": [10.5, 10.5, 29.0], "elements": "O Si Si Si O O O Si O O O O O O O Si O O Si Si O O Si O O Si O O Si O Si O Si O Si O O O Si O O O O O Si Si O O O Si O O O O Si O O Si O O O O O Si O Si O Si Si Si O O O O O Hf O Hf O O Hf Hf Hf Hf Hf O O O Hf O O O O Hf O Hf O O O O O O O O O O O O O Hf O Hf Hf O Hf Hf O O O O Hf Hf O O O Hf O O Hf O Hf Hf Hf O O O Hf O O O O Hf O O O O O O O Al O O Bi O O Bi Bi O Al Al O O Al Bi", "tags": "11101010011010101100010010001110100001111110111101101010100001010011101011112111111121212122222122121222122212212221111121112221112222112212212111111111111111111111", "positions_angstrom": [[1.48, 7.427, 14.141], [6.584, 9.858, 10.299], [2.397, 7.94, 12.859], [6.634, 8.382, 7.428], [6.04, 1.622, 12.525], [3.826, 2.789, 8.743], [7.754, 0.47, 10.391], [9.465, 2.589, 8.196], [0.504, 2.255, 7.732], [8.176, 7.179, 12.967], [2.491, 6.721, 11.76], [0.215, 10.23, 7.689], [6.817, 8.789, 11.485], [9.564, 5.928, 6.008], [5.143, 0.049, 10.658], [0.152, 10.073, 6.054], [1.77, 9.304, 12.132], [6.841, 3.637, 11.021], [8.408, 1.641, 5.759], [4.251, 2.934, 7.203], [5.741, 6.997, 7.43], [3.716, 0.59, 13.078], [5.97, 5.375, 7.351], [7.142, 5.053, 6.287], [6.361, 6.206, 11.24], [5.689, 0.572, 6.021], [8.088, 7.968, 6.885], [10.138, 7.206, 8.319], [0.785, 9.954, 11.007], [1.021, 4.918, 12.922], [6.087, 4.878, 10.356], [8.391, 1.663, 7.394], [3.51, 3.476, 10.193], [6.766, 9.087, 8.87], [2.854, 0.858, 6.067], [1.548, 0.157, 5.395], [4.211, 0.313, 5.351], [1.39, 0.517, 9.902], [10.054, 7.251, 9.897], [6.776, 3.883, 13.685], [4.495, 4.718, 10.48], [10.112, 0.388, 11.676], [2.09, 4.161, 10.595], [4.683, 4.481, 6.904], [7.49, 7.334, 11.538], [4.311, 8.568, 14.975], [5.721, 9.299, 15.146], [9.452, 2.288, 9.789], [3.076, 2.492, 6.142], [7.023, 2.899, 12.458], [0.317, 6.012, 10.553], [6.43, 4.784, 8.787], [8.512, 7.145, 10.319], [9.149, 4.119, 7.799], [8.335, 6.947, 14.582], [2.651, 0.53, 7.677], [3.918, 8.182, 13.395], [9.586, 7.378, 6.785], [9.504, 0.503, 5.36], [8.792, 3.213, 5.36], [6.974, 1.133, 5.17], [3.783, 2.281, 11.24], [6.045, 9.573, 6.515], [4.677, 1.052, 11.878], [5.433, 1.809, 7.058], [8.686, 4.574, 6.305], [0.107, 8.699, 10.301], [8.953, 1.346, 11.013], [1.499, 5.429, 11.485], [1.196, 0.878, 8.311], [8.512, 2.235, 12.298], [10.424, 8.464, 5.888], [1.378, 2.683, 20.16], [9.6, 6.014, 14.839], [5.184, 4.658, 16.014], [3.486, 3.386, 16.253], [10.153, 1.289, 22.015], [3.09, 4.077, 19.61], [1.287, 10.303, 20.278], [3.682, 3.529, 14.164], [5.096, 1.559, 18.444], [9.984, 4.068, 19.703], [1.661, 1.034, 18.797], [6.848, 8.876, 19.63], [6.653, 5.068, 23.403], [8.707, 2.421, 20.088], [4.904, 9.02, 23.768], [3.004, 2.55, 18.223], [4.904, 7.652, 22.297], [3.195, 7.38, 18.426], [3.148, 3.817, 21.817], [6.653, 6.535, 22.009], [10.156, 3.817, 21.82], [10.152, 5.066, 23.406], [3.151, 1.288, 22.012], [8.448, 1.22, 18.435], [4.9, 3.77, 23.768], [1.405, 9.016, 23.769], [4.397, 7.099, 15.736], [10.152, 6.536, 22.013], [1.977, 1.996, 15.714], [1.405, 3.77, 23.78], [1.402, 0.959, 23.83], [8.403, 0.963, 23.829], [4.899, 2.763, 20.093], [8.399, 6.214, 23.827], [6.66, 3.815, 21.82], [4.904, 0.961, 23.822], [6.602, 0.305, 19.048], [4.903, 2.402, 22.296], [6.66, 9.065, 21.814], [1.271, 8.869, 16.132], [1.402, 7.651, 22.294], [1.402, 6.213, 23.827], [8.403, 7.653, 22.295], [4.833, 6.319, 17.617], [7.828, 0.172, 16.609], [1.302, 5.178, 19.385], [9.586, 3.988, 17.693], [1.131, 7.824, 19.974], [10.153, 10.313, 23.4], [3.031, 8.971, 19.68], [3.061, 9.384, 15.533], [4.963, 8.238, 20.179], [3.154, 6.537, 22.013], [6.655, 10.316, 23.399], [10.155, 9.066, 21.813], [8.5, 7.937, 20.232], [6.599, 4.312, 19.701], [9.118, 10.075, 19.186], [1.402, 2.404, 22.304], [8.405, 2.406, 22.302], [3.152, 10.313, 23.399], [8.408, 3.771, 23.778], [0.113, 10.148, 15.207], [10.473, 1.561, 17.815], [3.152, 5.065, 23.404], [6.656, 1.287, 22.009], [6.361, 8.217, 17.754], [4.904, 6.213, 23.83], [8.406, 9.02, 23.77], [0.212, 3.007, 16.317], [3.152, 9.065, 21.812], [0.77, 7.172, 17.037], [3.344, 4.913, 17.659], [6.864, 2.819, 18.243], [1.354, 4.53, 15.627], [6.683, 5.468, 17.961], [1.626, 9.695, 17.887], [10.304, 9.131, 20.054], [4.872, 2.014, 16.562], [3.721, 0.2, 19.042], [2.274, 2.102, 13.549], [7.015, 6.148, 15.096], [4.812, 5.313, 19.678], [8.786, 0.33, 14.649], [7.386, 4.231, 16.36], [8.393, 5.093, 20.057], [0.784, 5.755, 14.491], [6.981, 9.068, 16.329], [9.323, 2.358, 15.17], [8.32, 8.358, 15.379], [1.515, 6.719, 18.524], [5.18, 5.388, 14.032]]}, "structure_after_r2SCAN": {"cell_angstrom": [10.5, 10.5, 29.0], "elements": "O Si Si Si O O O Si O O O O O O O Si O O Si Si O O Si O O Si O O Si O Si O Si O Si O O O Si O O O O O Si Si O O O Si O O O O Si O O Si O O O O O Si O Si O Si Si Si O O O O O Hf O Hf O O Hf Hf Hf Hf Hf O O O Hf O O O O Hf O Hf O O O O O O O O O O O O O Hf O Hf Hf O Hf Hf O O O O Hf Hf O O O Hf O O Hf O Hf Hf Hf O O O Hf O O O O Hf O O O O O O O Al O O Bi O O Bi Bi O Al Al O O Al Bi", "tags": "11101010011010101100010010001110100001111110111101101010100001010011101011112111111121212122222122121222122212212221111121112221112222112212212111111111111111111111", "positions_angstrom": [[1.469, 7.34, 14.027], [6.567, 9.808, 10.31], [2.382, 7.859, 12.749], [6.634, 8.382, 7.428], [6.033, 1.51, 12.518], [3.826, 2.789, 8.743], [7.772, 0.379, 10.424], [9.465, 2.589, 8.196], [0.504, 2.255, 7.732], [8.322, 7.165, 12.846], [2.431, 6.67, 11.625], [0.215, 10.23, 7.689], [6.736, 8.69, 11.464], [9.564, 5.928, 6.008], [5.129, 0.014, 10.612], [0.152, 10.073, 6.054], [1.772, 9.249, 12.078], [6.762, 3.48, 10.937], [8.408, 1.641, 5.759], [4.251, 2.934, 7.203], [5.741, 6.997, 7.43], [3.666, 0.51, 13.003], [5.97, 5.375, 7.351], [7.142, 5.053, 6.287], [6.413, 6.071, 11.297], [5.689, 0.572, 6.021], [8.088, 7.968, 6.885], [10.138, 7.206, 8.319], [0.768, 9.905, 10.988], [1.023, 4.851, 12.877], [6.076, 4.8, 10.354], [8.391, 1.663, 7.394], [3.5, 3.459, 10.191], [6.766, 9.087, 8.87], [2.854, 0.858, 6.067], [1.548, 0.157, 5.395], [4.211, 0.313, 5.351], [1.381, 0.468, 9.887], [9.998, 7.208, 9.888], [6.746, 3.825, 13.59], [4.476, 4.707, 10.484], [10.128, 0.368, 11.668], [2.056, 4.119, 10.528], [4.683, 4.481, 6.904], [7.488, 7.271, 11.494], [4.321, 8.467, 14.834], [5.752, 9.167, 14.961], [9.438, 2.251, 9.778], [3.076, 2.492, 6.142], [6.987, 2.806, 12.403], [0.206, 5.935, 10.546], [6.43, 4.784, 8.787], [8.43, 7.12, 10.208], [9.149, 4.119, 7.799], [8.352, 6.854, 14.457], [2.651, 0.53, 7.677], [3.911, 8.076, 13.261], [9.586, 7.378, 6.785], [9.504, 0.503, 5.36], [8.792, 3.213, 5.36], [6.974, 1.133, 5.17], [3.794, 2.254, 11.218], [6.045, 9.573, 6.515], [4.656, 0.994, 11.846], [5.433, 1.809, 7.058], [8.686, 4.574, 6.305], [0.037, 8.647, 10.342], [8.955, 1.299, 10.999], [1.44, 5.368, 11.429], [1.196, 0.878, 8.311], [8.498, 2.197, 12.265], [10.424, 8.464, 5.888], [1.38, 2.558, 19.968], [9.572, 5.87, 14.751], [5.182, 4.565, 15.871], [3.483, 3.275, 16.09], [10.17, 1.148, 21.818], [3.099, 3.949, 19.431], [1.301, 10.165, 20.096], [3.636, 3.438, 14.014], [5.083, 1.422, 18.244], [9.996, 3.954, 19.527], [1.667, 0.902, 18.627], [6.879, 8.77, 19.452], [6.67, 4.927, 23.206], [8.68, 2.31, 19.901], [4.922, 8.879, 23.571], [3.02, 2.425, 18.051], [4.922, 7.511, 22.1], [3.2, 7.253, 18.242], [3.166, 3.676, 21.62], [6.67, 6.394, 21.812], [10.174, 3.676, 21.623], [10.17, 4.925, 23.209], [3.168, 1.147, 21.815], [8.438, 1.104, 18.26], [4.918, 3.629, 23.571], [1.423, 8.875, 23.572], [4.397, 6.996, 15.585], [10.169, 6.395, 21.816], [1.963, 1.862, 15.568], [1.422, 3.628, 23.583], [1.42, 0.818, 23.633], [8.42, 0.822, 23.632], [4.918, 2.62, 19.898], [8.417, 6.073, 23.63], [6.677, 3.674, 21.623], [4.921, 0.82, 23.625], [6.593, 0.193, 18.871], [4.921, 2.26, 22.099], [6.678, 8.924, 21.617], [1.268, 8.775, 15.942], [1.42, 7.51, 22.098], [1.419, 6.072, 23.63], [8.421, 7.512, 22.098], [4.853, 6.2, 17.477], [7.822, 0.055, 16.443], [1.304, 5.056, 19.188], [9.559, 3.858, 17.513], [1.131, 7.692, 19.746], [10.17, 10.172, 23.203], [3.038, 8.839, 19.496], [3.084, 9.291, 15.412], [4.983, 8.113, 19.975], [3.172, 6.396, 21.816], [6.673, 10.175, 23.202], [10.172, 8.924, 21.616], [8.54, 7.817, 20.027], [6.625, 4.164, 19.524], [9.096, 9.958, 19.015], [1.42, 2.263, 22.107], [8.422, 2.264, 22.105], [3.17, 10.172, 23.202], [8.426, 3.63, 23.582], [0.119, 10.068, 14.998], [10.465, 1.443, 17.654], [3.169, 4.924, 23.207], [6.674, 1.146, 21.812], [6.368, 8.099, 17.584], [4.922, 6.072, 23.633], [8.424, 8.878, 23.573], [0.187, 2.868, 16.163], [3.17, 8.924, 21.615], [0.83, 7.014, 16.771], [3.346, 4.799, 17.502], [6.864, 2.698, 18.021], [1.358, 4.396, 15.536], [6.712, 5.36, 17.802], [1.555, 9.568, 17.704], [10.284, 8.979, 19.856], [4.87, 1.899, 16.367], [3.704, 0.052, 18.797], [2.209, 2.016, 13.425], [6.985, 6.104, 14.898], [4.832, 5.175, 19.51], [8.762, 0.218, 14.49], [7.404, 4.131, 16.192], [8.412, 4.97, 19.88], [0.781, 5.671, 14.466], [6.989, 8.946, 16.17], [9.276, 2.245, 15.032], [8.368, 8.256, 15.27], [1.527, 6.584, 18.298], [5.141, 5.332, 13.905]]}, "run_times": ["melt and quench of 2 cells with the learned potential PET-MAD, 64 runs (164 atoms): 3,528 to 5,524 s each on 4 vCPUs (AMD EPYC).", "r²SCAN relaxation, 128 runs (164 atoms): 132 to 892 s each on 16 vCPUs (AMD EPYC, Intel Xeon).", "HSE06 single point, 4 runs (164 atoms): 434 to 742 s each on 16 vCPUs (AMD EPYC, Intel Xeon)."]}